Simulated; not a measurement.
{"formula": "Cr3Ir", "space_group": "Pm-3n", "property": "sound speeds, the Debye temperature, and rough estimates of the thermal conductivity", "method": {"name": "Christoffel's equation for sound, starting from the crystal as relaxed in BEEF-vdW", "program": "VASP 6.6.1", "run_in": "BEEF-vdW", "by_quantity": ["Debye temperature, longitudinal speed of sound, transverse speed of sound: BEEF-vdW, from the elastic constants"], "in_general": "The elastic constants, from strained cells in the ground state's own method, give the speeds and the Debye temperature. Cahill's model gives the conductivity of a glass, and Slack's formula a rough one for the crystal, with no scattering calculated and the anharmonicity guessed from Poisson's ratio. In our test on 51 measured crystals, with r²SCAN's elastic constants, Slack's was typically off by a factor of 2.6, either way. The ground state's own program gives the stresses. Our own scripts fit the elastic constants to them, and apply the published formulas."}, "structure": {"cell": {"a": 4.697}, "sites": [["Cr", "6c", 0.25, 0, 0.5], ["Ir", "2a", 0, 0, 0]], "relaxed_in": "BEEF-vdW", "starting_structure": "a measured one from the Crystallography Open Database"}, "values": {"longitudinal_sound_speed_of_a_polycrystal_in_km/s": 5.5, "shear_sound_speed_of_a_polycrystal_in_km/s": 3.06, "Debye_mean_of_the_sound_speeds_in_km/s": 3.39, "highest_sound_speed_in_any_direction_in_km/s": 5.88, "lowest_sound_speed_in_any_direction_in_km/s": 2.77, "acoustic_impedance_of_a_polycrystal_in_MRayl": 61.4, "Debye_temperature_from_the_elastic_constants_in_K": 429, "least_lattice_thermal_conductivity_at_300_K_by_Cahill's_model_in_W/(m_K)": 1.03, "lattice_thermal_conductivity_at_300_K_by_Slack's_formula_in_W/(m_K)": null}, "notes_on_the_results": {"notes": ["Sound, from the elastic constants by VASP's BEEF-vdW: in a polycrystal 5.50 km/s lengthwise and 3.06 in shear, from a bulk modulus of 198 GPa, a shear modulus of 104 GPa and a density of 11.16 g/cm³. Its acoustic impedance is 61.4 MRayl.", "The three waves' speeds in km/s are 5.88, 2.77 and 2.77 along a. Over all directions they range from 2.77 to 5.88.", "Debye temperature: 429 K, from a mean speed of 3.39 km/s, which is over the single crystal's directions and weights the slowest waves most.", "Cahill's model gives 1.03 W/(m K) at 300 K for the conductivity that its lattice would have as a glass, which is roughly the least that it could have.", "In BEEF-vdW it is a metal, whose electrons carry and scatter heat, so Slack's estimate is left out."]}, "run_times": {"this_calculation": ["The learned potential PET-OMat, finite-difference Hessian to precondition DFT's relaxation, 5 runs (8 atoms): 9 s each on 4 vCPUs (Intel Xeon), summing to 45 s.", "VASP, BEEF-vdW relaxation in a fixed cell for the elastic constants, 5 runs (8 atoms, 15×15×15 k-mesh, spin-polarised): from 36 min (3 steps) to 3.3 h (4 steps) on 16 vCPUs (AMD EPYC), summing to 12 h.", "Together these used 186 vCPU-hours."]}}